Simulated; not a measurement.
{"formula": "C8H23AgN2O5", "space_group": "P-1", "property": "relaxed structure and formation energy", "method": {"name": "r²SCAN+rVV10", "program": "dft", "known_error": "On molecular and organic crystals with hydrogen in our tests, none with a Hubbard U, it put 14 formation energies 0.1 eV per atom below their measured enthalpies, and made volumes 5% too small, on average. Its competing phases and elements may have used one too. Put on one zero, their energies agreed within 0.13 meV per atom in nine of ten, but about one magnetic run in fifty ended in another state."}, "notes": ["The hull is built from a list of measured and predicted phases of these elements, in the same method. Most of those were relaxed by a learned potential and then loosely by DFT, which in a few left the potential's cell as it was.", "In our tests the cohesive energies of 22 transition metals missed by 0.4 eV per atom on average, and a compound carries its elements' errors in proportion.", "The formation energy leaves out zero-point energy, which matters with so much hydrogen, and in our tests those of compounds rich in N–H bonds lay 0.06 to 0.19 eV per atom below their measured enthalpies.", "An organic compound can lie far above the hull and still keep, since its bonds change only over high barriers.", "The groups are judged by their atoms' distances, and leave out bonds to metals.", "A label such as C1 counts that element's sites, in the structure's order.", "The formation energy is relative to fcc Ag, graphite, O₂ molecules, N₂ molecules and H₂ molecules.", "Our list of phases has no other structure of this formula, so none was compared.", "r²SCAN+rVV10 puts Cu's and Ag's filled d levels too high, so such a compound's gap is typically 0.6 to 1.1 eV too narrow, and can close."], "values": {"formation_energy_eV_per_atom": -0.474, "energy_above_hull_meV_per_atom": 72, "cohesive_energy_eV_per_atom": 4.13, "band_gap_eV": 3.86, "gap_is_direct": false, "least_direct_gap_eV": 3.88, "density_g_per_cm3": 1.76, "volume_Å3_per_atom": 8.13, "magnetic_order": "none", "covalent_groups_of_non_metals_per_formula_unit": {"C6H14N2": 1, "C2H3O2": 1, "H2O": 3}, "dimensions_of_bonding": 1, "is_polar": false, "nearest_neighbours_Å": {"O–H": 0.97, "N–H": 1.02, "C–H": 1.09, "C–O": 1.26, "Ag–N": 2.16}, "neighbours": {"Ag": "2 N at 2.16 and 2.17 Å (172° apart) and 2 O at 2.63 and 2.71 Å [AgN₂O₂, with angles of 81 to 172°]", "C1, C3, C4 and C7": "2 H at 1.09 to 1.10 Å (106 to 107° apart) and 2 C at 1.52 Å (C–C–C 111 to 112°)", "C2 and C6": "1 H at 1.10 Å, 1 N at 1.47 Å and 2 C at 1.52 Å", "C5": "3 H at 1.09 Å and 1 C at 1.51 Å", "C8": "2 O at 1.26 and 1.27 Å (123° apart) and 1 C at 1.51 Å", "O1 and O4": "2 H at 0.97 to 0.99 Å (104 to 106° apart) and 1 Ag at 2.63 to 2.71 Å", "O2": "2 H at 0.97 and 0.98 Å (103° apart)", "O3 and O5": "1 C at 1.26 to 1.27 Å", "N1 and N2": "2 H at 1.02 to 1.03 Å (106 to 108° apart), 1 C at 1.47 Å and 1 Ag at 2.16 to 2.17 Å (C–N–Ag 115 to 117°)", "H1 and H15": "1 O at 0.98 to 0.99 Å, facing 1 O at 1.72 to 1.73 Å (O–H···O 171 to 175°)", "H2, H3, H6, H9, H11, H12, H13, H14, H17, H19, H21, H22 and H23": "1 C at 1.09 to 1.10 Å", "H4, H8, H10 and H20": "1 O at 0.97 to 0.98 Å, facing 1 O at 1.78 to 1.87 Å (O–H···O 167 to 180°)", "H5 and H18": "1 N at 1.02 Å, facing 1 O at 2.01 to 2.08 Å (N–H···O 164 to 172°)", "H7 and H16": "1 N at 1.02 to 1.03 Å, facing 1 O at 1.95 Å (N–H···O 160 to 164°)"}, "lowest_mixture_of_other_formulas": [{"formula": "NH3·H2O", "space_group": "Pbca", "share_of_atoms": 0.359, "formation_energy_eV_per_atom": -0.675}, {"formula": "H2O", "space_group": "R-3", "share_of_atoms": 0.231, "formation_energy_eV_per_atom": -1.067, "structure_is_from": "the Materials Project"}, {"formula": "CH4", "space_group": "I-43m", "share_of_atoms": 0.224, "formation_energy_eV_per_atom": -0.258, "structure_is_from": "the Materials Project"}, {"formula": "C", "share_of_atoms": 0.16}, {"formula": "Ag", "share_of_atoms": 0.026}], "energy_above_that_mixture_meV_per_atom": 72}, "structure": {"cell": {"a": 5.906, "b": 9.642, "c": 11.966, "alpha": 105.85, "beta": 97.89, "gamma": 99.66}, "sites": [["Ag", "2i", 0.0554, 0.1899, 0.2537], ["C", "2i", 0.1077, 0.9322, 0.401], ["C", "2i", 0.1362, 0.0365, 0.6216], ["C", "2i", 0.1634, 0.9077, 0.5213], ["C", "2i", 0.2716, 0.5298, 0.4651], ["C", "2i", 0.3913, 0.6657, 0.1126], ["C", "2i", 0.4214, 0.4834, 0.3737], ["C", "2i", 0.4184, 0.6102, 0.5879], ["C", "2i", 0.4522, 0.3057, 0.972], ["O", "2i", 0.1038, 0.853, 0.9725], ["O", "2i", 0.1129, 0.4471, 0.7886], ["O", "2i", 0.234, 0.2863, 0.9401], ["O", "2i", 0.3898, 0.0625, 0.1604], ["O", "2i", 0.4509, 0.7004, 0.9282], ["N", "2i", 0.1756, 1.0025, 0.7346], ["N", "2i", 0.2661, 0.4, 0.2592], ["H", "2i", 0.0274, 0.2019, 0.0035], ["H", "2i", 0.0435, 0.8084, 0.5234], ["H", "2i", 0.1221, 0.8356, 0.3309], ["H", "2i", 0.1385, 0.3819, 0.8368], ["H", "2i", 0.1616, 0.0907, 0.8016], ["H", "2i", 0.1552, 0.4291, 0.4668], ["H", "2i", 0.1554, 0.4632, 0.2361], ["H", "2i", 0.2251, 0.5386, 0.8327], ["H", "2i", 0.1585, 0.5973, 0.436], ["H", "2i", 0.2092, 0.7856, 0.9523], ["H", "2i", 0.2338, 0.027, 0.3958], ["H", "2i", 0.2655, 0.1357, 0.6263], ["H", "2i", 0.2344, 0.5811, 0.0662], ["H", "2i", 0.3405, 0.888, 0.5371], ["H", "2i", 0.2795, 0.9896, 0.0919], ["H", "2i", 0.3415, 0.9864, 0.7557], ["H", "2i", 0.3054, 0.6402, 0.6521], ["H", "2i", 0.3617, 0.3752, 0.1943], ["H", "2i", 0.3337, 0.7676, 0.1508], ["H", "2i", 0.4449, 0.1437, 0.1304], ["H", "2i", 0.4703, 0.286, 0.4117], ["H", "2i", 0.484, 0.6348, 0.184], ["H", "2i", 0.4682, 0.4172, 0.6347]], "relaxed_in": "r²SCAN+rVV10", "before_relaxation": {"source": "a measured one from the Crystallography Open Database", "space_group": "P-1", "cell": {"a": 6.108, "b": 10.18, "c": 11.849, "alpha": 105.91, "beta": 97.78, "gamma": 99.37}, "sites": [["Ag", "2i", 0.0605, 0.1929, 0.2534], ["C", "2i", 0.1046, 0.9411, 0.3986], ["C", "2i", 0.1268, 0.0257, 0.6215], ["C", "2i", 0.153, 0.9081, 0.5174], ["C", "2i", 0.2761, 0.5251, 0.4653], ["C", "2i", 0.4049, 0.6671, 0.1217], ["C", "2i", 0.4162, 0.4754, 0.3719], ["C", "2i", 0.4248, 0.609, 0.5861], ["C", "2i", 0.4459, 0.2996, 0.9637], ["O", "2i", 0.1031, 0.8471, 0.9784], ["O", "2i", 0.1126, 0.4608, 0.7967], ["O", "2i", 0.2368, 0.2778, 0.9308], ["O", "2i", 0.3984, 0.0675, 0.1577], ["O", "2i", 0.4575, 0.7049, 0.9371], ["N", "2i", 0.1639, 0.9885, 0.734], ["N", "2i", 0.2633, 0.3909, 0.2585], ["H", "2i", 0.013, 0.193, 0.008], ["H", "2i", 0.0497, 0.823, 0.5132], ["H", "2i", 0.1139, 0.8615, 0.3334], ["H", "2i", 0.1495, 0.3769, 0.8356], ["H", "2i", 0.153, 0.066, 0.79], ["H", "2i", 0.1781, 0.4449, 0.4742], ["H", "2i", 0.18, 0.433, 0.238], ["H", "2i", 0.1796, 0.5216, 0.8351], ["H", "2i", 0.1814, 0.5826, 0.4385], ["H", "2i", 0.201, 0.803, 0.969], ["H", "2i", 0.218, 0.0202, 0.3994], ["H", "2i", 0.2404, 0.1091, 0.629], ["H", "2i", 0.2741, 0.5967, 0.0774], ["H", "2i", 0.3057, 0.8926, 0.5303], ["H", "2i", 0.308, 0.998, 0.103], ["H", "2i", 0.317, 0.982, 0.748], ["H", "2i", 0.3301, 0.6349, 0.6445], ["H", "2i", 0.347, 0.377, 0.21], ["H", "2i", 0.3583, 0.75, 0.1628], ["H", "2i", 0.449, 0.126, 0.135], ["H", "2i", 0.4879, 0.3058, 0.4207], ["H", "2i", 0.488, 0.6335, 0.1787], ["H", "2i", 0.494, 0.4429, 0.6411]]}}, "measured": ["Measured at an unlisted temperature: a = 6.108 Å, b = 10.180 Å, c = 11.849 Å, α = 105.91°, β = 97.78° and γ = 99.37° (Chemical Communications, 2005; COD 7100046). The relaxed volume is 7.6% smaller. In the measured cell, the relaxed fractional coordinates put every atom but H within 0.15 Å of its measured place, and every H within 0.37 Å. A measured place of H is often rough, above all where it was found with X-rays, which hardly see H and put it too near the atom that it is bonded to."], "notes_on_the_results": {"notes": ["DFT reaches this structure both by itself and after a learned potential has taken the relaxation's first steps. No distortion of lower symmetry was looked for, except any that an order of spins or orbitals brings, so the crystal may be unstable against one.", "Its volume ends 8% smaller than in the measured structure from which it began. The calculation leaves out thermal and zero-point expansion.", "The strongest bonds, judged by their lengths, form chains and separate C₂H₃O₂ and H₂O groups, and the shortest contact between those is O–H at 1.72 Å. That joins two of one kind of part, and not parts of different kinds. Between atoms other than H it is O–O at 2.71 Å.", "No moments survive from a start with parallel spins.", "The band gap is indirect, from the zone-boundary point k = (−0.5, 0.5, 0.5) to the zone-boundary point k = (0, 0, 0.5). The least direct gap lies at the zone-boundary point k = (0, 0, 0.5). Here k is in the reciprocal axes of the conventional cell."]}, "run_times": {"relaxation_and_ground_state": ["The learned potential PET-MAD, first guess at the structure, which DFT may not use (78 atoms): 62 s on 4 vCPUs (AMD EPYC).", "r²SCAN+rVV10 single point, 2 runs (78 atoms, 16 k-points, spin-polarised): 21 to 30 s each on 16 vCPUs (AMD EPYC).", "r²SCAN+rVV10 relaxation, 3 runs (78 atoms): from 30 s (12 k-points, 9 steps) to 45 s (16 k-points, 11 steps) on 16 vCPUs (AMD EPYC), summing to 1.9 min.", "r²SCAN+rVV10 single point with band energies, 2 runs (78 atoms, 16 k-points): 24 s (bands at 45 k-points) and 42 s (bands at 87 k-points) on 16 vCPUs (AMD EPYC).", "Together these used 66 vCPU-minutes."]}}